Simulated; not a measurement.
{"material": "amorphous As₁₁Ge₁₁Se₆₂Te₁₆", "nominal_atomic_percent": {"As": 11.0, "Ge": 11.0, "Se": 62.0, "Te": 16.0}, "how_its_cells_were_made": "A learned potential (a NEP) cooled 6 melts of about 100 atoms (starting temperature 1200 K) at 0.7 K/ps, under 0.3 GPa, and another, PET-MAD, annealed them. VASP, in r²SCAN+rVV10 without spin, then relaxed each glass's atoms and volume at 0 K. The melts were cooled under a load, which was chosen to bring six trial glasses near their measured densities. So fast a quench leaves more disorder than a real glass has, and the composition may really crystallise or unmix.", "cell": "Number 5 of 6. One cell's values scatter about the glass's.", "atoms_in_the_cell": {"As": 10, "Ge": 11, "Se": 61, "Te": 16}, "structure": {"method": "A learned potential's quench, last relaxed in r²SCAN+rVV10 by our DFT code.", "cubic_cell_side_angstrom": 14.477, "positions_angstrom": {"As": [[1.96, 13.06, 1.87], [11.69, 13.26, 0.37], [2.07, 3.18, 10.76], [2.34, 5.58, 3.52], [7.53, 2.84, 0.61], [12.58, 9.82, 5.23], [14.04, 5.63, 0.06], [11.14, 0.43, 3.37], [8.86, 0.16, 6.17], [8.85, 9.82, 3.48]], "Ge": [[6.67, 12.53, 6.98], [0.52, 9.7, 8.04], [10.08, 5.81, 11.93], [3.32, 13.64, 6.31], [5.81, 0.68, 13.04], [11.37, 0.09, 11.42], [0.7, 10.84, 14.46], [3.9, 10.13, 6.83], [3.55, 8.44, 13.03], [9.32, 2.78, 9.5], [12.1, 9.59, 1.76]], "Se": [[12.45, 11.33, 3.35], [8.69, 7.43, 3.65], [5.8, 9.0, 13.76], [7.23, 13.27, 4.82], [3.92, 8.02, 10.7], [10.02, 5.34, 0.93], [6.81, 7.21, 5.16], [13.13, 1.18, 12.59], [0.56, 13.2, 14.35], [10.45, 12.83, 12.8], [5.85, 2.27, 2.27], [4.03, 0.53, 4.5], [6.22, 3.02, 13.03], [14.46, 11.03, 6.14], [9.84, 13.45, 1.96], [13.42, 9.84, 9.85], [0.13, 2.65, 9.45], [9.87, 5.13, 9.65], [0.74, 7.32, 7.61], [10.8, 1.73, 7.98], [2.71, 7.92, 4.17], [2.58, 10.73, 8.72], [11.63, 7.0, 6.38], [11.02, 13.78, 5.49], [13.0, 9.94, 14.06], [4.93, 13.74, 8.04], [7.57, 5.94, 6.93], [10.7, 10.72, 6.49], [6.51, 10.41, 2.88], [0.44, 7.38, 1.51], [13.8, 3.45, 2.64], [8.25, 7.16, 12.61], [12.4, 13.7, 9.45], [7.63, 5.24, 1.01], [6.25, 10.21, 7.31], [8.66, 13.16, 8.12], [1.64, 10.65, 2.12], [2.16, 10.36, 12.64], [12.83, 7.53, 2.69], [9.44, 1.53, 11.5], [6.69, 14.08, 11.06], [11.97, 7.22, 11.86], [9.77, 9.55, 1.25], [0.45, 13.86, 3.56], [3.62, 1.48, 10.06], [3.52, 0.16, 13.46], [7.0, 2.75, 8.89], [13.35, 5.44, 11.06], [2.83, 14.12, 11.27], [3.18, 4.61, 9.14], [13.1, 6.66, 8.35], [9.34, 2.05, 3.57], [3.66, 7.78, 6.36], [0.86, 3.76, 0.87], [3.08, 6.75, 0.04], [10.36, 4.03, 13.51], [3.52, 11.6, 5.04], [3.75, 4.35, 5.01], [1.2, 14.07, 7.28], [11.94, 1.19, 0.13], [7.23, 14.27, 0.21]], "Te": [[0.87, 2.15, 6.98], [5.04, 5.75, 10.41], [1.77, 1.55, 3.86], [7.94, 10.32, 10.27], [9.91, 8.46, 7.53], [0.06, 4.94, 4.73], [6.98, 3.39, 6.41], [5.8, 4.62, 3.45], [5.8, 11.78, 11.62], [5.21, 8.5, 1.8], [14.08, 12.17, 10.62], [10.9, 3.96, 4.16], [11.17, 4.11, 6.91], [1.0, 6.14, 12.43], [6.45, 11.78, 14.39], [9.38, 9.45, 12.36]]}}, "density": {"method": "The volume that VASP's r²SCAN+rVV10 gave after the learned potential's quench.", "known_error": "It was about 4% under the measured density in 32 chalcogenide glasses and films.", "g_per_cm3": 4.6}, "thermal_conductivity": {"method": "Calculated by the harmonic theory of Allen and Feldman, in r²SCAN+rVV10 without spin, by our plane-wave PAW DFT code. That relaxed the cell's atoms again at its volume, to 0.003 eV/Å, and found its force constants by perturbation theory, at 300 eV and Γ. They were interpolated to 4×4×4 wavevectors, with the long-ranged forces of the Born charges. A mode's diffusivity sums its couplings to the others by the heat flux, and we gave that sum's delta function a Gaussian's standard deviation of 0.36 meV, which is four spacings of the lower half of the modes. The modes have Bose–Einstein statistics, and the structure is frozen at every temperature. Anharmonicity, the long free paths of sound waves, any electrons' heat and a film's interfaces are left out.", "known_error": "It usually reads low, and it failed its check on changes. For about 35 chalcogenide glasses and films at room temperature, it gave a median of about 0.75 of the measured value, and 0.6 to 1.15 for eight in ten. Most bulk selenides read about 0.7, as did Ge₂Sb₂Te₅, the best-measured film, while one laboratory's films and two Te-rich glasses mostly read high. It followed the changes among bulk Ge–Ga–Se glasses, but among like tellurides it did worse than assuming none. Other temperatures are unchecked, and many such glasses soften or crystallise below 600 K.", "cautions": ["Some of these results are doubtful; see the notes after them."], "at_300_k_w_per_m_k": 0.144, "along_x_y_and_z_at_300_k_w_per_m_k": [0.134, 0.152, 0.146], "by_temperature_w_per_m_k": {"100 K": 0.133, "150 K": 0.139, "200 K": 0.142, "250 K": 0.143, "300 K": 0.144, "400 K": 0.145, "500 K": 0.145, "600 K": 0.145}, "notes_on_the_results": {"cautions": ["In this cell, some interpolated modes away from Γ are imaginary, and are left out."]}}, "dielectric_response": {"method": "Perturbation theory in r²SCAN+rVV10 by our DFT code, on one shifted k-point, with the ions' part from the harmonic modes at Γ. One soft mode can dominate that part in a cell.", "known_error": "These weren't checked against measurements, and defect levels in a quenched cell's gap can inflate them. In 99 chalcogenide cells the electronic constant was a median 6% above that of a method in VASP, and the static one 9%. In this cell, the program warned that the k-points may be too few for this response.", "electronic_dielectric_constant": 8.76, "static_dielectric_constant": 14.1, "mean_born_charges_e": {"As": 1.77, "Ge": 2.59, "Se": -1.0, "Te": 0.92}}, "run_times": ["r²SCAN+rVV10 relaxation, perturbation theory with a field and Allen–Feldman sums in our DFT code (98 atoms): 1,144 s on 16 vCPUs (AMD EPYC)."]}